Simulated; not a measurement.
{"formula": "YSe3", "space_group": "C2", "property": "Bader charges", "method": {"name": "r²SCAN+rVV10, with Bader's analysis of the density", "program": "our DFT code", "known_error": "In our tests on over 100 crystals, our DFT code's and VASP's mean charges of an element differed by 0.01 e in the median, and by about 0.3 e at most, in perchlorates, where our DFT code's match a calculation with all the electrons."}, "notes": ["Sites are numbered by element in the order of the structure's list, and are given only where an element's atoms differ by 0.05 e or more.", "A Bader charge is not an oxidation state: in a salt it's usually smaller, and in an alloy it also counts how the atoms share the space.", "Our own script averages the atoms' charges, and gives any maximum of the density on a bond between two like atoms of a non-metal or metalloid to those atoms."], "caution": "The crystal's structure or ground state is in some doubt; see the notes after the results.", "values": {"mean_charges_e": {"Y": 1.95, "Se": -0.65}, "charges_of_unlike_sites_e": {"Se1": -0.14, "Se2": -0.53, "Se3": -1.28}, "mean_basin_volumes_Å3": {"Y": 15.1, "Se": 31.4}}, "structure": {"cell": {"a": 18.651, "b": 5.58, "c": 4.197, "beta": 91.63}, "sites": [["Y", "4c", 0.1814, 0, 0.2819], ["Se", "4c", 0.061, 0.7503, 0.6204], ["Se", "4c", 0.0818, 0.1471, 0.7702], ["Se", "4c", 0.213, 0.5016, 0.2161]], "relaxed_in": "r²SCAN+rVV10", "starting_structure": "a calculated one from the Alexandria database"}, "ground_state": {"method": "r²SCAN+rVV10", "program": "our DFT code", "energy_above_hull_meV_per_atom": 67, "magnetic_order": "none"}, "notes_on_the_results": {"notes": ["The remaining notes are on the crystal's structure and ground state.", "Another structure of this formula, one built by analogy with a form of YTe₃, in space group Cmcm, lies 50 meV per atom below the crystal.", "At its size, the gap in r²SCAN+rVV10 is typically 20 to 40% too narrow, by our tests, and can be under half the real one."]}, "run_times": {"this_property": ["Our DFT code, r²SCAN+rVV10 single point with Bader charges (8 atoms, 192 k-points): 44 s on 4 vCPUs (AMD EPYC)."]}}